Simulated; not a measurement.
{"formula": "VRuP2", "space_group": "Pmc2_1", "property": "magnetic moments under pressure", "method": {"name": "r²SCAN, from cells of slightly less and more volume with the shape and atoms relaxed, at 0 K", "program": "dft", "known_error": "In our tests of r²SCAN on three strongly magnetic metals, the net moment's fall with pressure was within 12% of the measured one in two of them, but three times too small in YFe₂, and in 29 crystals whose d ln m/d ln V was 1 or more, another meta-GGA found no magnetic order in half, and typically differed by a factor of two in the rest."}, "notes": ["The remaining notes are on the crystal's structure and ground state.", "r²SCAN can give a metal moments that are too large, or that the real one lacks, and can choose the wrong order."], "structure": {"cell": {"a": 3.212, "b": 6.17, "c": 5.43}, "sites": [["V", "2a", 0, 0.0402, 0], ["Ru", "2b", 0.5, 0.4392, 0.0089], ["P", "2a", 0, 0.3193, 0.3152], ["P", "2b", 0.5, 0.1849, 0.6899]], "relaxed_in": "r²SCAN", "starting_structure": "a calculated one, made by putting other elements into a structure from the Materials Project or the Crystallography Open Database and relaxing it with the learned potential PET-OMat"}, "values": {"log_moment_slope_with_log_volume": 4.1, "hydrostatic_bulk_modulus_GPa": 174}, "ground_state": {"method": "r²SCAN", "program": "dft", "energy_above_hull_meV_per_atom": 55, "magnetic_order": "antiferromagnetic"}, "notes_on_the_results": {"notes": ["With 2% less and more volume (steps of 0.02 in ln V), and the shape and atoms relaxed, in the same magnetic order, the pressure changes by +3.67 and −3.30 GPa, which is a bulk modulus of 174 GPa. Each 1% of volume changes a by 0.47%, b by 0.23% and c by 0.29%.", "The integral of the spin density's size, which is 0.34 μB per atom, changes by −8.14% when squeezed and by +8.26% when stretched, so d ln m/d ln V is 4.10."]}, "run_times": {"this_property": ["r²SCAN relaxation in a fixed cell, 6 runs (16 atoms, 396 k-points, spin-polarised): from 38 s (2 steps) to 69 s (4 steps) on 16 vCPUs (AMD EPYC), summing to 5.2 min."]}}